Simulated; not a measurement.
{"formula": "Sc3As2Te", "space_group": "P6_3/mmc", "property": "optical response and colour of a metal", "method": {"name": "r²SCAN", "program": "dft", "known_error": "In our tests on 21 metals, its reflectance near 633 nm missed the measured one by 4 percentage points in the median, but by 19 to 28 in copper, TiN and AuAl₂, and in an earlier test by 38 in VN."}, "notes": ["The spectrum is that of independent particles, without local fields or spin–orbit coupling. The free electrons' damping isn't calculated, but taken as 0.1 eV. The transitions between bands are smeared by 0.1 eV, and their lifetimes, which would smooth peaks and dips, are left out.", "A reflectance is a flat surface's at normal incidence, and the colour is that of its mirror reflection in daylight. They and ε are means over polarisations. The film is free-standing and has that mean ε, and the sunlight is AM1.5G. The sphere is far smaller than the wavelength, and a value for a range is a mean over photon energy. The dip is the lowest clear local minimum from 390 to 750 nm, and its place is only rough.", "The lowest plasmon is taken as the first energy at which ε₁ rises through zero with an ε₂ under 2, or under 5 if that zero is sharp. The strongest peak of energy loss can lie far higher. Over 8 eV ε₁ often grazes zero, so the plasmon can be many eV wide, and another zero could have counted. Its energy hasn't been tested against measurement."], "structure": {"cell": {"a": 3.955, "c": 19.525}, "sites": [["Sc", "2a", 0, 0, 0], ["Sc", "4f", "1/3", "2/3", 0.1514], ["As", "4f", "1/3", "2/3", 0.5795], ["Te", "2b", 0, 0, 0.25]], "relaxed_in": "r²SCAN", "starting_structure": "a guess, made by putting other elements into another crystal's structure, and relaxing or resizing it with learned potentials"}, "values": {"unscreened_plasma_energy_of_free_electrons_eV": 2.9, "least_unscreened_plasma_energy_over_polarisations_eV": 0.57, "polarisation_of_plasmon_and_onset": "across c", "lowest_plasmon_eV": 17.08, "interband_onset_eV": 0.6, "reflectance_percent": {"450 nm": 38, "550 nm": 34, "633 nm": 33, "650 nm": 33}, "permittivity_at_633_nm": {"ε1": 6.9, "ε2": 8.0}, "dip_in_reflectance": {"wavelength_nm": 610, "reflectance_percent": 32}, "interband_ε2": {"0.5 eV": 0.43, "0.75 eV": 10, "1 eV": 26, "1.25 eV": 14, "1.5 eV": 9.5, "2 eV": 7.8, "3 eV": 13, "5 eV": 8.7}, "colour_CIELAB": {"L*": 65, "a*": 0, "b*": -5, "C*": 5}, "sunlight_absorbed_by_an_opaque_piece_percent": 60, "daylight_through_a_10_nm_film_percent": 43, "width_of_hyperbolic_range_eV": 0.37, "absorption_of_a_small_sphere_in_water_um2_per_um3": {"400 to 700 nm": 11, "700 to 1350 nm": 7.8}, "mean_interband_ε2_from_800_to_2500_nm": 13}, "ground_state": {"method": "r²SCAN", "program": "dft", "energy_above_hull_meV_per_atom": 0, "magnetic_order": "none"}, "notes_on_the_results": {"notes": ["The free electrons' plasma energy is 2.90 eV (3.5 across c and 0.6 along c). The plasmon is given for light polarised across c, where the crystal conducts best. That polarisation's ε₁ first rises through zero at 0.77 eV, but with an ε₂ of 7.4 that is too damped to count as a plasmon. The lowest zero that is sharp, or has little loss, is the plasmon at 17.08 eV.", "Up to 8 eV, the mean ε₂ of the transitions between bands has local peaks of 26 at 1.0 eV and 13 at 3.0 eV. For light polarised across c, the ε₂ of the transitions between bands first reaches 1 at 0.60 eV. A clear window, in which it stays under 1 just above the plasmon, is looked for only where the plasmon lies under 5 eV.", "At 633 nm, depending on the polarisation, it reflects 31% across c and 35% along c, a contrast of 4 points.", "Between 0.5 and 5 eV, a small sphere of it in water absorbs with its most prominent peak at 0.71 eV, where its cross-section for each volume is 7.9 μm² per μm³ and ε is −3.8 + 6.5i for the polarisation that absorbs most. By 5 eV that cross-section has risen further, to 53. The sphere's plasmon needs ε₁ near −3.5 and a small ε₂.", "From 0.3 eV, the lowest energy that is looked at, to 0.67 eV the crystal is hyperbolic: ε₁ is negative for one polarisation and positive for another, and in both larger in size than ε₂. The loss matters least at 0.45 eV, where ε is −41 + 13i across c and 34 + 0.67i along c. Its upper end is set by the negative ε₁, and just beyond it ε is −6.1 + 6.3i across c."]}, "run_times": {"this_property": ["r²SCAN single point with independent-particle optics (12 atoms, 363 k-points, 105 empty bands): 47 min on 4 vCPUs (AMD EPYC)."]}}